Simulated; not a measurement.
{"subject": "A step of wet etching: the Mo–O bond of MoO₂(OH)–OMoO₂OH, attacked in water by H₃O⁺ (hydrolysis), with 2 further water molecules", "context": "The cluster is a free molecule that stands for one site of MoO₃, as on the metal in an oxidising bath, with no lattice to hold it. A metal starts with at most four neighbours here, fewer than it has in many solids, and so may react far more easily than its film. Its levels include its uptake of water, which is taken to be fast, so they aren't like for like with a nonmetal's. It can take up only the case's own few waters, which it shares with any second metal, so it may still have too few. The etchant is met in acid baths. Clusters and etchants are crossed systematically, so this needn't be a workable etch, and one step's rate isn't a film's etch rate.", "cluster_smiles": "[O]=[Mo](=[O])([OH])[O:2][Mo:1](=[O])(=[O])[OH]", "etchant_smiles": "[OH3+:3]", "numbered_atoms": "1 is the centre, 2 leaves it, and 3 or an atom like it attacks. Protons on N, O, S and halogens are free to move, so the names are of the starting forms.", "total_charge": 1, "method": {"search": "A learned potential (OrbMol-v2), with a correction for the solvent that we fitted to DFT, searched at random for the complexes, intermediates and saddles, with protons passing directly or by way of the other molecules. It kept only paths on which the named etchant breaks the named bond, though a water may bind the centre too, and which leave the cluster's other bonds whole. So an attack by another of the molecules, on another bond or on a capping group may be faster. It also left out structures with a further bridge to a metal, which can be much lower. Most of that search ran on a quicker network that we taught to copy the potential, which then refined the lowest. A second search tried more of the waters on each metal, and other ways of sharing them and their protons, at the minima and saddles of the likelier paths, and a third did so again at those that then seemed to decide the barrier. DFT converged those that seemed clearly lower, and ωB97M-V chose among them. B3LYP-D4 binds each of a metal's ligands about 10 kJ/mol more weakly than ωB97M-V. That, and its liking for H₃O⁺, were then allowed for in choosing those forms, the paths and the side wells. All structures are closed shells, so no path by way of radicals, or of the solid's own electrons and holes, was searched.", "structures_and_vibrations": "B3LYP-D4 in PySCF, in a C-PCM continuum of water with SMD's radii (but at least 2 Å for metals), then converged the lowest candidates, followed each saddle downhill to both its ends by relaxations in short steps, and gave the vibrations, by differences of its forces. Its basis is def2-SVP on H to F, and def2-TZVP on heavier atoms without the main groups' f functions, with diffuse functions on N, chalcogens and halogens. Every structure, vibration and energy here is from DFT or beyond. ", "energies": "Final energies are single points by PySCF, in the def2-TZVPD basis with density fitting, in SMD's continuum of water at 25 °C, with SMD18's radii for Br and I and at least 2 Å for each metal. Elements past Kr have def2's scalar-relativistic core potentials, and there is no other relativity, no spin–orbit coupling and no counterpoise correction. The second continuum is C-PCM, with 1.2 times the van der Waals radii (1.32 Å for H, and at least 2.4 Å for metals) and no surface tensions. The values in a vacuum are on the same structures. There most ions with two or more negative charges don't bind their last electrons, which only the basis holds in. CCSD(T) is a composite estimate of its basis limit in a vacuum, with ωB97M-V's solvation energy added: Hartree–Fock in quadruple zeta, MP2's correlation extrapolated from triple and quadruple zeta (both by PySCF), and Psi4's DLPNO-CCSD(T) less its local MP2 in triple zeta, with its normal cut-offs, but for a tight one on pairs and looser ones on triples. The bases are jun-cc-pV(n+d)Z for H, B to F and Al to Cl, cc-pwCVnZ for the d block, and aug-cc-pwCVnZ less its highest diffuse shell for the heavier p block, with core potentials from Cu on. The d block's outer cores and the heavier p block's d shells are correlated, and other cores are frozen. On 14 small reactions of ours, the local approximation was 0.014 eV (0.6% of their mean size) from canonical CCSD(T) on average, and at most 0.04 eV (3%), and bound every complex a little too weakly.", "charges_and_bond_orders": "Charges, Wiberg's bond orders (both in intrinsic atomic orbitals) and frontier levels are ωB97M-V's in SMD. Atoms are numbered by their lines in that point's own structure, and angles are in degrees.", "free_energies": "A free energy adds to each method's energy the zero-point and thermal terms of a rigid rotor and harmonic oscillator, with Grimme's free-rotor entropy for soft modes, at 1 mol/L. Each state is the lowest arrangement that was found for it, with no symmetry number or entropy of conformers, so values are for one bond. Changes of conformer and of hydrogen bonds, the moves of protons away from an intermediate's centre or within the reactants' and products' complexes, and a metal's uptake of water are all taken to be fast.", "barriers_and_rates": "The barrier is the largest rise in free energy along the path, from the separate reactants, their complex, or any intermediate that is reached before that rise's top. B3LYP-D4, with estimated thermal terms, judges which minima off the path are so reached. But where such a minimum seemed deep enough to raise the barrier, and its way in lay within about 30 kJ/mol of that top, ωB97M-V at 25 °C settles it for all methods. Every method's barrier is along the path that is lowest by ωB97M-V, which needn't be its own lowest. Rates are Eyring's, with no tunnelling or recrossing. The continuum is that of pure water at 25 °C at every temperature, which is a rough stand-in for a hot or concentrated bath, and its own entropy is counted in the energy. Bringing molecules together costs a gas's entropy here, so a barrier from the separate reactants probably grows too fast with temperature, by roughly 15 kJ/mol in 100 K, and these rates give no reliable activation energy."}, "known_errors": "These calculations missed their check against measurements, in every method. On 31 measured rates of molecules in water, ωB97M-V's barriers are 13 kJ/mol (17%) off on average, which is over a hundredfold in rate. It orders 49 of 53 clearly different pairs of molecules' rates rightly, but its differences are about as far off as the measured ones are large. Against 19 etch rates of Si, Ge and their compounds, each taken as one site's barrier, it's 27 kJ/mol (30%) off, and orders only 16 of 21 clear pairs rightly, so it doesn't predict selectivities. Its 22 activation energies are 30 kJ/mol (51%) too low on average. No molecule tested an oxidation, fluoride's attack on Si, or any bond of Si or Ge but Si–O, and nothing tested HfO₂, ZrO₂, a low-k film or any III–V compound but AlN. For metals, ωB97M-V's barriers are 15 kJ/mol (29%) too low on average for eight exchanges on dissolved Al and Ga. Against nine etch rates of metals' oxides they are 44 (54%) too low, and order only 8 of 14 clear pairs rightly. Water's own path also runs in such a bath, so a barrier above water's doesn't mean that this etchant slows the step. In our own tests, three new searches in place of the one, with an earlier and less thorough way of following them up, moved 102 barriers by 4 kJ/mol (6%) on average, 13 of them by over 10, and by at most 26. Converging and vibrating the structures again in a triple-zeta basis on every atom moved 21 smaller cases' barriers by 1.2 kJ/mol (1.4%) on average, and by at most 4. The forces leave out the grid's response. Adding it, on a finer grid, moved 34 structures' free energies by 0.3 kJ/mol on average (0.4% of a typical barrier), and by at most 3.", "separate_reactants": {"about": "The zero of every level is the cluster alone at 1 mol/L, and the etchant together with its waters at 1 mol/L, each in the continuum. Its metal has taken up no more water there, so the other levels include any that it then binds.", "cluster": {"centre": "Mo6", "centre's_charge": 1.97, "centre's_neighbours": [{"atoms": "Mo6–O5", "group": "O(Mo), which leaves", "length_ang": 1.88, "bond_order": 0.76, "charge": -0.8, "hydrogen_bonds_accepted": 0}, {"atoms": "Mo6–O7", "group": "O", "length_ang": 1.697, "bond_order": 1.72, "charge": -0.62, "hydrogen_bonds_accepted": 0, "angle_from_the_leaving_atom": 110}, {"atoms": "Mo6–O8", "group": "O", "length_ang": 1.695, "bond_order": 1.73, "charge": -0.61, "hydrogen_bonds_accepted": 0, "angle_from_the_leaving_atom": 108}, {"atoms": "Mo6–O9", "group": "OH", "length_ang": 1.867, "bond_order": 0.87, "charge": -0.77, "hydrogen_bonds_accepted": 0, "angle_from_the_leaving_atom": 111}], "highest_filled_eV": -11.493, "lowest_empty_eV": -0.696, "imaginary_modes_counted_as_real_per_cm": ["28i"]}, "etchant_with_its_waters": {"molecules": "H₃O⁺ + 2 H₂O", "highest_filled_eV": -12.399}}, "mechanism": "hydrolysis, in which the metal's uptake of water isn't counted as a step of its own", "lowest_path_found": [{"point": "the reactants' complex", "molecules": "Mo₂H₇O₉⁺ + H₂O", "free_energy_at_25_C_kJ_per_mol": {"ωB97M-V": 13.0, "PBE0-D3(BJ)": 27.2, "r²SCAN-D4": 20.7, "LC-ωPBE-D3(BJ)": 17.2, "ωB97M-V in C-PCM": 10.5}, "energy_without_thermal_terms_by_ωB97M-V_kJ_per_mol": -63.3, "centre": "Mo6", "centre's_charge": 1.96, "centre's_neighbours": [{"atoms": "Mo6–O5", "group": "O(Mo), which leaves", "length_ang": 1.864, "bond_order": 0.82, "charge": -0.77, "hydrogen_bonds_accepted": 0}, {"atoms": "Mo6–O7", "group": "O", "length_ang": 1.698, "bond_order": 1.71, "charge": -0.62, "hydrogen_bonds_accepted": 0, "angle_from_the_leaving_atom": 110}, {"atoms": "Mo6–O8", "group": "O", "length_ang": 1.695, "bond_order": 1.74, "charge": -0.61, "hydrogen_bonds_accepted": 0, "angle_from_the_leaving_atom": 109}, {"atoms": "Mo6–O9", "group": "OH", "length_ang": 1.883, "bond_order": 0.81, "charge": -0.77, "hydrogen_bonds_accepted": 1, "angle_from_the_leaving_atom": 111}]}, {"point": "saddle 1", "what": "Between the two ends of its descents, Mo6–O5 breaks and H19 moves from O9 to O4.", "unstable_mode_per_cm": "604i", "that_mode_mostly_changes": ["O4–H19", "O9–H19"], "free_energy_at_25_C_kJ_per_mol": {"ωB97M-V": 47.5, "PBE0-D3(BJ)": 63.6, "r²SCAN-D4": 44.5, "LC-ωPBE-D3(BJ)": 49.7, "ωB97M-V in C-PCM": 28.1}, "energy_without_thermal_terms_by_ωB97M-V_kJ_per_mol": -14.1, "centre": "Mo6", "centre's_charge": 1.94, "centre's_neighbours": [{"atoms": "Mo6–O5", "group": "O(Mo), which leaves", "length_ang": 2.228, "bond_order": 0.25, "charge": -0.67, "hydrogen_bonds_accepted": 0}, {"atoms": "Mo6–O7", "group": "O", "length_ang": 1.693, "bond_order": 1.82, "charge": -0.54, "hydrogen_bonds_accepted": 0, "angle_from_the_leaving_atom": 161}, {"atoms": "Mo6–O8", "group": "O", "length_ang": 1.698, "bond_order": 1.71, "charge": -0.59, "hydrogen_bonds_accepted": 1, "angle_from_the_leaving_atom": 92}, {"atoms": "Mo6–O9", "group": "OH₂", "length_ang": 2.019, "bond_order": 0.5, "charge": -0.73, "hydrogen_bonds_accepted": 0, "angle_from_the_leaving_atom": 74}, {"atoms": "Mo6–O12", "group": "OH", "length_ang": 1.886, "bond_order": 0.85, "charge": -0.77, "hydrogen_bonds_accepted": 0, "angle_from_the_leaving_atom": 81}], "other_changing_bonds": [{"atoms": "O4–H19", "length_ang": 1.258, "bond_order": 0.36}, {"atoms": "O9–H19", "length_ang": 1.155, "bond_order": 0.47}]}, {"point": "the products' complex", "molecules": "MoH₇O₆⁺ + MoH₂O₄", "free_energy_at_25_C_kJ_per_mol": {"ωB97M-V": 36.3, "PBE0-D3(BJ)": 50.9, "r²SCAN-D4": 43.1, "LC-ωPBE-D3(BJ)": 41.4, "ωB97M-V in C-PCM": 33.1}, "energy_without_thermal_terms_by_ωB97M-V_kJ_per_mol": -32.4, "centre": "Mo6", "centre's_charge": 1.91, "centre's_neighbours": [{"atoms": "Mo6–O5", "group": "OH(Mo), which leaves", "length_ang": 4.247, "bond_order": 0, "charge": -0.76, "hydrogen_bonds_accepted": 0}, {"atoms": "Mo6–O3", "group": "OH₂", "length_ang": 2.296, "bond_order": 0.21, "charge": -0.74, "hydrogen_bonds_accepted": 0}, {"atoms": "Mo6–O7", "group": "O", "length_ang": 1.702, "bond_order": 1.73, "charge": -0.55, "hydrogen_bonds_accepted": 1}, {"atoms": "Mo6–O8", "group": "OH₂", "length_ang": 2.15, "bond_order": 0.34, "charge": -0.69, "hydrogen_bonds_accepted": 0}, {"atoms": "Mo6–O9", "group": "O", "length_ang": 1.691, "bond_order": 1.82, "charge": -0.54, "hydrogen_bonds_accepted": 0}, {"atoms": "Mo6–O10", "group": "OH", "length_ang": 1.88, "bond_order": 0.87, "charge": -0.75, "hydrogen_bonds_accepted": 0}, {"atoms": "Mo6–O11", "group": "OH₂", "length_ang": 2.288, "bond_order": 0.21, "charge": -0.73, "hydrogen_bonds_accepted": 0}]}], "barrier": {"at_25_C_kJ_per_mol": {"ωB97M-V": 47.5, "PBE0-D3(BJ)": 63.6, "r²SCAN-D4": 44.5, "LC-ωPBE-D3(BJ)": 49.7, "ωB97M-V in C-PCM": 33.1}, "range_over_the_methods_kJ_per_mol": 30.5, "that_range_as_percent_of_ωB97M-V's_barrier": 64, "by_ωB97M-V_it_runs": "from the separate reactants to saddle 1", "its_parts_by_ωB97M-V_kJ_per_mol": {"energy_in_a_vacuum": -66.8, "the_continuum": 52.8, "zero_point_energy": 4.1, "thermal_enthalpy": -3.1, "minus_T_times_entropy": 60.6}, "the_same_rise_by_the_structures'_B3LYP-D4_kJ_per_mol": 70.5}, "rates": [{"celsius": 25, "barrier_by_ωB97M-V_kJ_per_mol": 47.5, "log10_of_the_rate_per_second_with_1_mol_per_L_of_etchant": {"ωB97M-V": 4.5, "PBE0-D3(BJ)": 1.7, "r²SCAN-D4": 5.0, "LC-ωPBE-D3(BJ)": 4.1, "ωB97M-V in C-PCM": 7.0}}, {"celsius": 80, "barrier_by_ωB97M-V_kJ_per_mol": 58.2, "log10_of_the_rate_per_second_with_1_mol_per_L_of_etchant": {"ωB97M-V": 4.3, "PBE0-D3(BJ)": 1.9, "r²SCAN-D4": 4.7, "LC-ωPBE-D3(BJ)": 3.9, "ωB97M-V in C-PCM": 6.5}}, {"celsius": 160, "barrier_by_ωB97M-V_kJ_per_mol": 73.4, "log10_of_the_rate_per_second_with_1_mol_per_L_of_etchant": {"ωB97M-V": 4.1, "PBE0-D3(BJ)": 2.2, "r²SCAN-D4": 4.5, "LC-ωPBE-D3(BJ)": 3.8, "ωB97M-V in C-PCM": 6.0}}], "net_reaction": {"about": "That bond's reaction with the neutral reagent, between separate molecules in the continuum with no explicit water, each at 1 mol/L but for water, which is pure. Against eight measured equilibria, ωB97M-V's net reactions are 28 kJ/mol (109%) too favourable for the four in which HF replaces a borate's OH, and 6 (47%) off on average for the rest.", "smiles": "O + [O]=[Mo](=[O])([OH])[O][Mo](=[O])(=[O])[OH] >> [O]=[Mo](=[O])([OH])[OH] + [O]=[Mo](=[O])([OH])[OH]", "free_energy_at_25_C_kJ_per_mol": {"ωB97M-V": 1.7, "PBE0-D3(BJ)": 5.8, "r²SCAN-D4": 2.4, "LC-ωPBE-D3(BJ)": 6.6, "CCSD(T)": 15.6, "ωB97M-V in C-PCM": -2.0}, "energy_without_thermal_terms_by_ωB97M-V_kJ_per_mol": 19.5}, "starts_in_the_search": 9793, "series": ["MO₂(OH)–OMO₂OH, in which what changes is the element M", "MoO₂(OH)–OMoO₂OH with each etchant"], "structures_ang": {"the separate cluster": ["O 0.013 0.832 -2.370", "Mo 0.244 -0.690 -1.662", "O 1.974 -1.318 -1.981", "O -0.847 -1.778 -2.377", "O -0.124 -0.597 0.179", "Mo -0.273 0.577 1.640", "O 0.750 1.913 1.423", "O 0.221 -0.248 3.037", "O -2.016 1.222 1.820", "H 2.702 -0.685 -2.125", "H -2.645 0.774 2.417"], "the reactants' complex": ["O 1.377 -2.585 0.765", "Mo 0.419 -1.726 -0.333", "O -0.324 -2.903 -1.296", "O 1.511 0.163 0.337", "O -1.025 -1.130 0.744", "Mo -1.477 0.035 2.128", "O -0.144 0.232 3.162", "O -2.748 -0.645 3.022", "O -1.942 1.732 1.456", "O -0.258 -0.178 -1.857", "O -0.045 2.149 -0.570", "O 2.090 -1.615 -1.712", "H 1.618 0.185 1.303", "H -2.879 1.962 1.318", "H -0.287 0.762 -1.537", "H 0.177 3.032 -0.901", "H -1.126 -0.375 -2.245", "H 1.073 1.020 0.090", "H -0.763 2.255 0.089", "H 2.877 -1.145 -1.383", "H 1.876 -1.225 -2.580"], "saddle 1": ["O -0.305 -0.511 2.739", "Mo -0.955 -0.175 1.003", "O -2.463 0.454 1.395", "O -1.305 -0.693 -0.927", "O -0.019 1.188 0.439", "Mo 1.394 1.890 -1.134", "O 1.988 2.647 -2.528", "O 2.539 0.704 -0.728", "O -0.143 1.034 -2.124", "O -1.649 -2.289 1.163", "O 0.985 -1.420 0.500", "O 1.501 3.356 0.048", "H -2.231 -0.853 -1.175", "H 0.548 -0.971 2.836", "H -1.285 -2.814 1.898", "H -0.103 0.974 -3.094", "H -1.584 -2.843 0.366", "H 0.853 -2.178 -0.092", "H -0.753 0.176 -1.650", "H 1.312 3.192 0.989", "H 1.673 -0.867 0.077"], "the products' complex": ["O 0.164 -0.938 2.675", "Mo 1.730 -1.375 2.149", "O -1.405 0.176 0.642", "O 1.484 -2.288 0.516", "O 2.745 0.154 1.860", "Mo -0.204 1.261 -0.988", "O 1.151 1.422 0.028", "O 0.268 -0.805 -1.351", "O 0.309 1.727 -2.530", "O -1.269 2.714 -0.452", "O -2.056 0.410 -2.027", "O 2.496 -2.301 3.340", "H 2.067 -3.017 0.234", "H -2.840 0.214 -1.487", "H 0.703 -1.370 -0.655", "H 2.295 0.818 1.277", "H -1.879 3.116 -1.096", "H -2.076 0.736 1.064", "H -0.433 -1.333 -1.770", "H -0.881 -0.221 1.374", "H -2.369 0.901 -2.805"]}, "run_times": ["search by a learned potential (OrbMol-v2) plus a model of solvation, 6 runs (10 to 21 atoms): 83 to 1,134 s each on 16 vCPUs (AMD EPYC, Intel Xeon).", "convergence of saddles, with the descents to their ends, by B3LYP-D4 in C-PCM water, in PySCF, 3 runs (21 atoms): 463 to 1,787 s each on 8 vCPUs (AMD EPYC, Intel Xeon).", "relaxation of the lowest candidates by B3LYP-D4 in C-PCM water, in PySCF, 6 runs (11 to 21 atoms): 108 to 624 s each on 8 vCPUs (AMD EPYC, Intel Xeon).", "vibrations by B3LYP-D4 in C-PCM water, in PySCF, 4 runs (11 to 21 atoms): 165 to 1,183 s each on 16 vCPUs (AMD EPYC).", "def2-TZVPD single points in PySCF, in four functionals in SMD water, and in ωB97M-V also in C-PCM and a vacuum, 11 runs (3 to 21 atoms): 18 to 1,572 s each on 4 vCPUs (AMD EPYC, Intel Xeon).", "relaxation of the lowest candidates by B3LYP-D4 in C-PCM water, in PySCF, 3 runs (3 to 10 atoms): 17 to 128 s each on 4 vCPUs (AMD EPYC, Intel Xeon).", "vibrations by B3LYP-D4 in C-PCM water, in PySCF, 3 runs (3 to 10 atoms): 7 to 80 s each on 4 vCPUs (AMD EPYC).", "search by a learned potential (OrbMol-v2) plus a model of solvation, 2 runs (3 to 7 atoms): 10 to 157 s each on 4 vCPUs (AMD EPYC)."]}